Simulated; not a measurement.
{"formula": "La2Ti3O9", "space_group": "P-1", "property": "vacancy", "of": {"defect": "O vacancy", "charge": 0}, "method": {"name": "r²SCAN supercell, relaxed in a fixed cell", "program": "dft", "known_error": "In 25 pure metals the vacancy's energy was 0.3 eV from the measured one on average and up to 1.1 eV off, and O's in twelve oxides 0.8 eV and up to 1.9; no alloy or metallic compound was checked, and of magnetic compounds only two oxides, whose O vacancies were 0.3 and 0.9 eV too high."}, "notes": ["Only the neutral defect was calculated, though in a crystal with a gap a charged one may cost less.", "An element's sites are numbered in the order in which the structure lists them.", "The remaining notes are on the crystal's structure and ground state.", "In a wide-gap oxide of Ti, V, Nb, Ta, Mo or W, the gap in r²SCAN is typically 0 to 15% below the measured edge of absorption, by our tests."], "caution": "The crystal's structure or ground state is in some doubt; see the notes after the results.", "values": {"formation_energy_with_its_atom_put_in_its_element_eV": null, "element_as": null, "change_of_net_moment_muB": null}, "structure": {"cell": {"a": 5.839, "b": 7.977, "c": 8.858, "alpha": 108.43, "beta": 107.52, "gamma": 90.92}, "sites": [["La", "2i", 0.1206, 0.1924, 0.2147], ["La", "2i", 0.1937, 0.8171, 0.4193], ["Ti", "2i", 0.2378, 0.5218, 0.0058], ["Ti", "2i", 0.343, 0.4946, 0.6566], ["Ti", "2i", 0.424, 0.078, 0.8505], ["O", "2i", 0.005, 0.6703, 0.0555], ["O", "2i", 0.1191, 0.0055, 0.6908], ["O", "2i", 0.1572, 0.5655, 0.7953], ["O", "2i", 0.1448, 0.3072, 0.4988], ["O", "2i", 0.286, 0.9958, 0.0018], ["O", "2i", 0.3457, 0.5408, 0.2395], ["O", "2i", 0.4222, 0.6771, 0.6017], ["O", "2i", 0.4217, 0.9757, 0.3115], ["O", "2i", 0.4449, 0.3241, 0.9324]], "relaxed_in": "r²SCAN", "starting_structure": "a calculated one from the Materials Project"}, "ground_state": {"method": "r²SCAN", "program": "dft", "energy_above_hull_meV_per_atom": 46, "magnetic_order": "none"}, "notes_on_the_results": {"notes": ["Its energy isn't settled. Of the 70 atoms over 5.0 Å away, it moves 1 by more than the 0.5 Å that is allowed. The largest such move is O's 0.59 Å, so the supercell may be too small for it, or the crystal unstable. In a supercell of 112 atoms that repeats every 10.0 Å, the calculation gave 4.36 eV for the vacancy on O8, against O₂ molecules. That is after 0.46 eV was taken off, by an estimate, for electrons or holes that crowd the bands. A lone vacancy's energy in this crystal may be very different, so nothing here counts as a value. A learned potential (PET-OMat) gave DFT its first guess.", "The remaining notes are on the crystal's structure and ground state.", "Another structure of this formula, one from the Materials Project in space group C2, lies 16 meV per atom below the crystal."]}, "run_times": {"this_property": ["The learned potential PET-OMat, relaxations of a supercell with a vacancy (111 atoms, 9 defect positions): 7.8 min on 16 vCPUs (AMD EPYC).", "r²SCAN relaxation in a fixed cell, 32 runs (4 k-points): from 52 s (111 atoms, 9 steps) to 5.4 min (111 atoms, spin-polarised, 23 steps) on 16 vCPUs, summing to 66 min.", "r²SCAN single point, 55 runs: from 18 s (28 atoms, 48 k-points) to 97 s (111 atoms, 4 k-points, spin-polarised) on 16 vCPUs, summing to 50 min.", "r²SCAN single point (28 atoms, 16 k-points): 14 s on 4 vCPUs (AMD EPYC).", "Together these used 33 vCPU-hours.", "Its runs, timed or not, include those on the perfect crystal, but not any shared ones behind its element's energy."]}}